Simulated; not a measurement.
{"formula": "Sc4BBi2", "space_group": "I4/mmm", "property": "surface energy and work function", "of": {"face": "(1 0 1)", "termination": "half a plane of Sc, with Bi at 0.64 Å beneath it as cut"}, "method": {"name": "r²SCAN on a slab", "program": "dft", "known_error": "In our r²SCAN tests, work functions were 0.2 eV too low on average and up to 0.7 (37 faces of 16 crystals), and five elements' mean surface energies within 21% of measurement; compounds' are untested."}, "notes": ["The surface stress is rough: in our test on one face of a metal, it went from 0.8 to 1.9 N/m with the mesh and the thickness.", "The cut leaves half of one plane on each side, and a face that ends in a whole plane can have very different values.", "The cut breaks 22.0 Sc–Bi (3.18 to 3.26 Å), 11.0 Sc–Sc (3.26 to 3.27 Å) and 2.8 Sc–B (2.30 Å) bonds per nm², for the two new faces together.", "The slab is bare and stoichiometric. A learned potential (PET-OMat) chose its cut and starting positions, from which r²SCAN relaxed it. A reconstruction may have been missed, and no other thickness was tried.", "The values leave out spin–orbit coupling."], "values": {"surface_energy_J_per_m2": 1.2, "work_function_eV": 3.22, "tensile_surface_stress_averaged_over_directions_N_per_m": 0.4, "outer_atoms_move_out_from_slab_middle_A": {"Sc": -0.07}}, "structure": {"cell": {"a": 4.607, "c": 15.099}, "sites": [["Sc", "4c", 0, 0.5, 0], ["Sc", "4e", 0, 0, 0.154], ["B", "2a", 0, 0, 0], ["Bi", "4e", 0, 0, 0.3551]], "relaxed_in": "r²SCAN", "starting_structure": "a calculated one from the Alexandria database", "slab": {"atoms": 56, "thickness_A": 17.6, "surface_cell": {"a": 8.22, "b": 9.21, "gamma": 73.7}}}, "ground_state": {"method": "r²SCAN", "program": "dft", "energy_above_hull_meV_per_atom": 7, "magnetic_order": "none"}, "notes_on_the_results": {"notes": ["Another cut of this face gives 1.17 J/m², as the mean of its two sides.", "Another cut of this face gives 1.14 J/m², as the mean of its two sides."]}, "run_times": {"this_property": ["The learned potential PET-OMat, first guess at the structure, which DFT may not use (7 atoms): 7 s on 4 vCPUs (AMD EPYC).", "The learned potential PET-OMat, screening and relaxations of candidate slabs, 3 runs (at most 112 atoms): from 47 s (1 face) to 3.7 min (14 faces) on 16 vCPUs (AMD EPYC), summing to 5.4 min.", "r²SCAN relaxation in a fixed cell, 6 runs (cell with vacuum): from 9 s (14 atoms, 64 k-points, 4 steps) to 6.1 min (56 atoms, 20 k-points, 6 steps) on 16 vCPUs, summing to 16 min.", "r²SCAN single point, 4 runs: from 53 s (14 atoms, 144 k-points, cell with vacuum) to 5.0 min (7 atoms, 1,440 k-points) on 4 vCPUs (Intel Xeon), summing to 11 min.", "r²SCAN single point, 7 runs: from 23 s (14 atoms, 630 k-points) to 6.3 min (56 atoms, 42 k-points, cell with vacuum) on 16 vCPUs, summing to 16 min.", "Together these used 11 vCPU-hours.", "These runs were for 6 cuts of its faces together."]}}